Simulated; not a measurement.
{"formula": "BaMgSe2", "space_group": "Cmcm", "property": "band gap", "method": {"name": "HSE06, without phonons or spin–orbit coupling, but for the values that name the coupling", "program": "dft", "known_error": "In our tests on 150 semiconductors to which it gave 1 to 4 eV, HSE06 missed the measured gap by 0.3 eV on average, and was up to about 1 eV too narrow in ionic ones."}, "notes": ["Coordinates of k are in the reciprocal axes of the conventional cell."], "values": {"band_gap_eV": 2.77, "gap_type": "indirect", "valence_top_at": "Γ", "conduction_bottom_at": "zone-boundary point k = (0, 1, 0)", "least_direct_gap_eV": 2.97, "least_direct_gap_at": "zone-boundary point k = (0, 1, 0)", "band_gap_with_spin_orbit_eV": 2.72}, "structure": {"cell": {"a": 4.306, "b": 14.663, "c": 7.44}, "sites": [["Ba", "4c", 0, 0.3818, 0.25], ["Mg", "4c", 0, 0.1177, 0.25], ["Se", "4a", 0, 0, 0], ["Se", "4c", 0, 0.7117, 0.25]], "relaxed_in": "r²SCAN+rVV10", "starting_structure": "a calculated one, made by putting other elements into a structure from the Materials Project or the Crystallography Open Database and relaxing it with the learned potential PET-OMat"}, "ground_state": {"method": "r²SCAN+rVV10", "program": "dft", "energy_above_hull_meV_per_atom": 28, "band_gap_eV": 2.32, "magnetic_order": "none"}, "notes_on_the_results": {"notes": ["The gap with spin–orbit coupling is HSE06's, less the 0.05 eV that the coupling takes from the gap in r²SCAN on this structure."]}, "run_times": {"this_property": ["HSE06 single point (8 atoms, 48 k-points): 10 s on 16 vCPUs (AMD EPYC).", "r²SCAN single point, 2 runs (8 atoms): 9 s (48 k-points) and 11 s (160 k-points) on 4 vCPUs (AMD EPYC).", "r²SCAN single point with band energies, 2 runs (8 atoms, 48 k-points): 9 s (bands at 8 k-points) and 20 s (bands at 71 k-points) on 4 vCPUs (AMD EPYC).", "r²SCAN+SOC single point with band energies (8 atoms, 48 k-points, with a search for the band edges over many further k-points): 15 s on 16 vCPUs (AMD EPYC).", "Together these used 9.9 vCPU-minutes.", "Of these, the runs added for a study of the band edges with spin–orbit coupling (methods run: r²SCAN, r²SCAN+SOC) used 7.3 vCPU-minutes.", "A calculation may also rest on runs that weren't added for it."]}}